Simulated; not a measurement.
{"material": "amorphous Al₄₀Zr₂₇Hf₂₂Te₁₁ oxide", "family": "optical oxide films and glasses", "design": {"base": "Al", "second": "Te", "second_percent": 11, "third": "Hf", "third_percent": 22, "fourth": "Zr", "fourth_percent": 27}, "nominal_atomic_percent": {"Al": 14.29, "Hf": 7.86, "O": 64.29, "Te": 3.93, "Zr": 9.64}, "method": "One cell of this glass, which learned potentials quenched from the melt and DFT then relaxed. One cell's values scatter about the glass's. Springs kept the hot anions from pairing. So fast a quench leaves more disorder than a real glass has, and the composition may really crystallise or unmix. VASP then calculated the cells in r²SCAN+rVV10 at one k-point, without spin. A cell counts as relaxed if no force is over 0.15 eV/Å. A learned potential proposes how the ions follow a strain or a field, and directions in which it slides are pinned. That can leave one cell's modulus a fifth too high. The moduli are Voigt's averages, an upper bound. Neighbours are counted within 1.32 times the cation's usual distance to its three nearest anions, and their means are over the cations. The mean bond length averages each kind of bond's median. The formation energy is from the elements' crystals and molecules, whose runs had their own cutoff and k-meshes, with no correction. The electrons' responses are plain r²SCAN's. The spectrum is of independent electrons on a finer mesh, with the empty bands raised by HSE06's shift. Tauc's line is fitted where α is 30,000 to 200,000 per cm, and no gap is given where it ends well below the cells' lowest transitions. The index is at 633 nm, from ε∞ in a finite field, with that spectrum's dispersion.", "check_against_measurements": {"summary": "Against measurements on dense films and bulk glasses of oxides and oxynitrides, this method's mean error, and its root-mean-square error in a change, were: density 1% low and 5% (45 cases); Young's modulus 18% low and 21% (29 cases); index 1% high and 3% (34 cases); dielectric constant κ 3% low and 37% (76 cases); Tauc gap 13% low and 23% (31 cases, and 1 with no value). Over amorphous materials of all sorts, they were 1% high and 2% for 50 bond lengths, and 1% high and 13% for 53 coordination numbers. No formation energy or thermal conductivity was compared.", "properties": {"density": {"bar": "met", "least_change_taken_as_resolved": "12%"}, "Young's modulus": {"bar": "missed, with an error in a change of 21% (23% among films), against a bar of 11% and 64% for predicting no change", "least_change_taken_as_resolved": "26%"}, "refractive index": {"bar": "missed, with an error in a change of 4.1% among films, against a bar of 3.5% and 19% for predicting no change", "least_change_taken_as_resolved": "7%"}, "dielectric constant κ": {"bar": "missed, with an error in a change of 37% (45% among films), against a bar of 15% and 90% for predicting no change", "least_change_taken_as_resolved": "57%"}, "Tauc gap": {"bar": "missed, with an error in a change of 23%, against a bar of 9% and 39% for predicting no change", "least_change_taken_as_resolved": "26%"}, "mean bond length": {"bar": "missed, with an error in a change of 2.7% among films, against a bar of 2% and 22% for predicting no change", "least_change_taken_as_resolved": "4%"}, "mean coordination number": {"bar": "missed, with an error in a change of 13% (15% among films), against a bar of 10% and 69% for predicting no change", "least_change_taken_as_resolved": "17%"}}}, "atoms_in_the_cell": {"Al": 14, "Hf": 8, "O": 63, "Te": 4, "Zr": 9}, "density_g_per_cm3": 5.835, "youngs_modulus_gpa": 124.092, "mean_coordination": 5.543, "mean_bond_length_angstrom": 2.01, "formation_energy_ev_per_atom": -3.195, "static_dielectric_constant": 18.181, "refractive_index": 2.011, "tauc_gap_ev": 4.545, "bulk_modulus_gpa": 119.682, "shear_modulus_gpa": 46.75, "electronic_dielectric_constant": 3.917, "hse06_gap_between_levels_at_gamma_ev": 4.937, "failures": [], "structure_from_the_learned_potential": {"cubic_cell_side_angstrom": 10.551, "positions_angstrom": {"Al": [[3.484, 8.23, 8.98], [1.205, 6.898, 4.141], [0.042, 9.309, 2.644], [0.489, 9.307, 9.782], [9.593, 6.372, 2.127], [2.206, 10.536, 7.38], [4.475, 1.524, 6.273], [8.608, 9.121, 7.799], [4.624, 1.017, 9.131], [7.234, 1.285, 0.95], [5.013, 6.759, 1.13], [10.509, 0.379, 4.835], [6.336, 9.045, 9.765], [8.995, 7.852, 4.859]], "Hf": [[8.39, 4.866, 6.432], [4.653, 3.135, 0.62], [3.73, 6.44, 6.16], [2.107, 0.822, 1.551], [9.389, 4.086, 9.701], [7.495, 4.442, 1.586], [7.206, 0.087, 4.197], [6.307, 6.547, 4.051]], "O": [[7.847, 6.435, 5.344], [8.872, 2.98, 7.903], [8.833, 0.347, 7.818], [3.231, 0.909, 3.218], [3.338, 1.312, 7.802], [3.284, 9.58, 1.565], [5.725, 1.37, 7.608], [0.671, 5.147, 9.097], [9.393, 8.035, 6.617], [6.646, 4.595, 3.482], [0.574, 0.445, 3.099], [4.218, 10.441, 5.619], [3.757, 3.434, 2.49], [9.422, 8.244, 1.771], [10.471, 5.29, 6.329], [0.783, 9.817, 0.91], [1.754, 5.147, 4.039], [8.031, 0.298, 2.374], [2.779, 4.216, 0.199], [5.192, 7.786, 5.415], [9.657, 8.544, 9.11], [1.5, 8.271, 3.022], [7.736, 6.459, 2.385], [7.914, 3.28, 5.524], [5.625, 10.264, 2.935], [6.243, 2.624, 2.002], [3.608, 2.843, 5.414], [6.433, 7.665, 0.274], [1.786, 8.125, 9.664], [8.913, 5.783, 8.325], [0.816, 6.213, 1.543], [3.921, 7.381, 10.462], [0.404, 2.686, 9.657], [10.033, 6.754, 3.896], [5.819, 1.652, 10.317], [0.421, 2.611, 4.573], [9.394, 4.373, 2.855], [1.036, 2.757, 1.891], [1.191, 2.908, 7.253], [5.557, 5.062, 0.943], [5.976, 1.722, 4.988], [8.542, 2.65, 0.734], [3.377, 6.304, 2.026], [7.246, 4.152, 9.846], [6.467, 4.784, 7.237], [2.115, 7.296, 5.554], [4.699, 5.306, 4.778], [4.513, 7.204, 7.869], [4.768, 9.715, 9.194], [1.099, 0.08, 8.826], [5.488, 7.667, 2.581], [9.108, 5.382, 0.614], [8.842, 0.996, 5.098], [2.737, 4.943, 7.151], [3.306, 1.572, 0.04], [7.251, 10.112, 0.229], [0.905, 0.44, 6.301], [6.961, 8.647, 8.197], [3.07, 9.069, 7.461], [6.98, 10.08, 6.144], [7.528, 8.572, 3.978], [9.98, 9.292, 4.37], [4.578, 3.848, 9.088]], "Te": [[5.94, 5.245, 8.971], [0.025, 6.645, 7.778], [9.92, 2.557, 2.9], [3.915, 9.695, 3.508]], "Zr": [[7.415, 8.655, 1.833], [5.296, 9.123, 6.88], [2.234, 7.757, 1.13], [5.17, 3.35, 3.927], [2.195, 3.844, 8.849], [7.569, 1.683, 6.711], [1.772, 3.77, 5.551], [10.472, 1.57, 8.036], [2.105, 4.699, 2.019]]}}, "structure_relaxed_by_dft": {"cubic_cell_side_angstrom": 10.566, "positions_angstrom": {"Al": [[3.487, 8.239, 8.997], [1.205, 6.909, 4.138], [0.04, 9.333, 2.639], [0.488, 9.331, 9.795], [9.614, 6.382, 2.127], [2.222, 10.546, 7.372], [4.486, 1.536, 6.289], [8.619, 9.128, 7.817], [4.627, 1.024, 9.15], [7.241, 1.288, 0.956], [5.027, 6.769, 1.13], [10.522, 0.372, 4.837], [6.34, 9.053, 9.783], [9.006, 7.855, 4.867]], "Hf": [[8.4, 4.86, 6.441], [4.661, 3.143, 0.626], [3.725, 6.458, 6.168], [2.094, 0.839, 1.546], [9.399, 4.073, 9.719], [7.505, 4.457, 1.587], [7.232, 0.074, 4.201], [6.309, 6.565, 4.062]], "O": [[7.867, 6.424, 5.337], [8.893, 2.987, 7.897], [8.839, 0.342, 7.828], [3.259, 0.949, 3.201], [3.347, 1.305, 7.814], [3.266, 9.612, 1.584], [5.736, 1.386, 7.627], [0.668, 5.14, 9.102], [9.394, 8.037, 6.627], [6.634, 4.624, 3.47], [0.602, 0.445, 3.114], [4.208, 10.47, 5.632], [3.785, 3.465, 2.498], [9.445, 8.254, 1.767], [10.487, 5.288, 6.34], [0.763, 9.869, 0.903], [1.763, 5.165, 4.049], [8.049, 0.292, 2.373], [2.783, 4.218, 0.202], [5.193, 7.802, 5.43], [9.67, 8.561, 9.129], [1.49, 8.288, 3.024], [7.758, 6.467, 2.376], [7.907, 3.286, 5.512], [5.632, 10.272, 2.952], [6.263, 2.629, 2.007], [3.621, 2.855, 5.432], [6.451, 7.668, 0.269], [1.797, 8.16, 9.698], [8.93, 5.786, 8.335], [0.83, 6.222, 1.557], [3.936, 7.409, 10.486], [0.402, 2.672, 9.66], [10.048, 6.766, 3.896], [5.817, 1.654, 10.345], [0.415, 2.623, 4.577], [9.393, 4.375, 2.88], [1.033, 2.779, 1.909], [1.208, 2.9, 7.253], [5.565, 5.068, 0.928], [5.987, 1.713, 5.004], [8.551, 2.655, 0.727], [3.392, 6.32, 2.028], [7.257, 4.17, 9.86], [6.485, 4.756, 7.261], [2.1, 7.303, 5.563], [4.709, 5.314, 4.809], [4.507, 7.193, 7.891], [4.776, 9.73, 9.21], [1.104, 0.074, 8.817], [5.507, 7.674, 2.579], [9.148, 5.369, 0.626], [8.859, 0.997, 5.113], [2.741, 4.946, 7.159], [3.301, 1.584, 0.024], [7.246, 10.126, 0.236], [0.911, 0.43, 6.299], [6.963, 8.666, 8.211], [3.085, 9.075, 7.471], [6.982, 10.093, 6.149], [7.529, 8.567, 3.986], [9.964, 9.313, 4.357], [4.59, 3.848, 9.105]], "Te": [[5.945, 5.243, 8.982], [0.022, 6.633, 7.784], [9.936, 2.576, 2.92], [3.913, 9.75, 3.518]], "Zr": [[7.435, 8.65, 1.83], [5.304, 9.136, 6.896], [2.244, 7.765, 1.138], [5.19, 3.356, 3.952], [2.204, 3.832, 8.863], [7.573, 1.685, 6.716], [1.778, 3.783, 5.565], [10.487, 1.562, 8.029], [2.126, 4.707, 2.029]]}}, "run_times": ["melt and quench on the learned potential PET-MAD-S 1.6 (with VASP's single points, to correct its pressure), 6 runs (98 to 101 atoms): 7,493 to 9,624 s each on 4 vCPUs (AMD EPYC).", "r²SCAN+rVV10 relaxation in VASP, 6 runs (98 to 101 atoms): 387 to 886 s each on 16 vCPUs (AMD EPYC).", "r²SCAN response to a field in VASP, 4 runs (98 to 101 atoms): 779 to 1,968 s each on 16 vCPUs (AMD EPYC, Intel Xeon).", "r²SCAN+rVV10 force constants in VASP, 4 runs (98 to 101 atoms): 548 to 739 s each on 16 vCPUs (AMD EPYC).", "r²SCAN+rVV10 elastic constants in VASP, 6 runs (98 to 101 atoms): 669 to 1,739 s each on 16 vCPUs (AMD EPYC).", "HSE06 levels in VASP, 4 runs (98 to 101 atoms): 142 to 216 s each on 16 vCPUs (AMD EPYC, Intel Xeon).", "r²SCAN optical spectrum in VASP, 4 runs (98 to 101 atoms): 504 to 908 s each on 16 vCPUs (AMD EPYC)."]}